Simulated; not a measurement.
{"formula": "Tl2NiPtO6", "space_group": "C2/m", "property": "relaxed structure and formation energy", "method": {"name": "r²SCAN+U (U = 2.4 eV on Ni)", "program": "dft", "known_error": "On oxides and halides with a U in our tests, it missed measured formation enthalpies by 0.03 eV per atom and volumes by 1% on average. Its competing phases and elements may have used any of our builds. Put on one zero, their energies agreed within 0.13 meV per atom in nine of ten, but about one magnetic run in fifty ended in another state."}, "notes": ["A learned potential took the relaxation's first steps, and DFT finished it. No distortion of lower symmetry was looked for, except any that an order of spins or orbitals brings, so the crystal may be unstable against one.", "The values with spin–orbit coupling rest on a further run, with no atom moved and the spins started along c. All the others leave it out.", "The hull is built from a list of measured and predicted phases of these elements, in the same method. Most of those were relaxed by a learned potential and then loosely by DFT, which in a few left the potential's cell as it was.", "The energies of the metals with a U, and of O₂, F₂ and Cl₂, each have a shift that is fitted to measured formation enthalpies.", "A label such as O1 counts that element's sites, in the structure's order.", "The formation energy is relative to hcp Tl, Ni's fitted energy, fcc Pt and O₂'s fitted energy.", "Our list of phases has no other structure of this formula, so none was compared.", "r²SCAN+U can choose the wrong magnetic order, or give one to a crystal that really has none."], "caution": "Some of these results are doubtful; see the notes after them.", "values": {"formation_energy_eV_per_atom": -0.897, "energy_above_hull_meV_per_atom": 88, "band_gap_eV": 0.0, "states_at_fermi_level_per_eV_per_atom": 0.016, "unenhanced_sommerfeld_coefficient_mJ_per_K2_per_mol_of_atoms": 0.04, "density_g_per_cm3": 10.67, "volume_Å3_per_atom": 11.81, "magnetic_order": "antiferromagnetic", "kind_of_order_is_decided_in_this_method": true, "net_moment_μB_per_formula_unit": 0.0, "formation_energy_with_spin_orbit_eV_per_atom": -0.888, "band_gap_with_spin_orbit_eV": 0.0, "states_at_fermi_level_with_spin_orbit_per_eV_per_atom": 0.02, "dimensions_of_bonding": 3, "is_polar": false, "nearest_neighbours_Å": {"Pt–O": 1.99, "Ni–O": 2.02, "Tl–O": 2.14}, "neighbours": {"Tl": "7 O (5 at 2.14 to 2.32 and 2 at 2.85 Å) [distorted TlO₅ square pyramid; 3 more O at 3.23 to 3.25 Å]", "Ni": "6 O (4 at 2.02 and 2 at 2.20 Å) [NiO₆ octahedron, angles 86 to 94°]", "Pt": "6 O (4 at 1.99 and 2 at 2.03 Å) [PtO₆ octahedron, angles 85 to 95°]", "O1": "1 Pt at 2.03 Å, 3 Tl (1 at 2.14 and 2 at 2.85 Å) and 1 Ni at 2.20 Å", "O2": "1 Pt at 1.99 Å, 1 Ni at 2.02 Å (Pt–O–Ni 146°) and 2 Tl at 2.31 and 2.32 Å"}, "shortest_distances_of_other_pairs_Å": {"Tl–Ni": 3.24, "Tl–Pt": 3.28, "Tl–Tl": 3.66, "Ni–Pt": 3.84}, "lowest_mixture_of_other_formulas": [{"formula": "Tl2Pt2O7", "space_group": "Fd-3m", "share_of_atoms": 0.55, "formation_energy_eV_per_atom": -0.946, "structure_is_from": "the Materials Project"}, {"formula": "Tl2O3", "space_group": "Ia-3", "share_of_atoms": 0.25, "formation_energy_eV_per_atom": -0.872, "structure_is_from": "the Materials Project"}, {"formula": "NiO", "space_group": "Fm-3m", "share_of_atoms": 0.2, "formation_energy_eV_per_atom": -1.234, "structure_is_from": "the Materials Project"}], "energy_above_that_mixture_meV_per_atom": 88}, "structure": {"cell": {"a": 9.549, "b": 5.468, "c": 5.386, "beta": 122.9}, "sites": [["Tl", "4i", 0.2537, 0, 0.7771], ["Ni", "2a", 0, 0, 0], ["Pt", "2d", 0, 0.5, 0.5], ["O", "4i", 0.2592, 0, 0.3858], ["O", "8j", 0.0733, 0.2527, 0.8197]], "relaxed_in": "r²SCAN+U (U = 2.4 eV on Ni)", "before_relaxation": {"source": "a calculated one from the Alexandria database", "space_group": "C2/m", "cell": {"a": 9.709, "b": 5.531, "c": 5.446, "beta": 122.61}, "sites": [["Tl", "4i", 0.2542, 0, 0.7787], ["Ni", "2a", 0, 0, 0], ["Pt", "2d", 0, 0.5, 0.5], ["O", "4i", 0.2609, 0, 0.3871], ["O", "8j", 0.0735, 0.2525, 0.8195]]}}, "notes_on_the_results": {"notes": ["The states at the Fermi level are averaged over about 0.1 eV. The mesh of k-points doesn't resolve so few, so they and the Sommerfeld coefficient are only rough.", "Through its 7 O, Tl shares edges with 4 Tl, 3 Ni and 3 Pt, and corners with 2 Tl, 1 Ni and 1 Pt. Through its 6 O, Ni shares edges with 6 Tl, and corners with 2 Tl and 6 Pt. Through its 6 O, Pt shares edges with 6 Tl, and corners with 2 Tl and 6 Ni.", "Occupations of the d shells' natural orbitals, out of 1 for each spin, with U = 2.4 eV on Ni: Ni, majority 1.00 × 3, 0.99, 0.98 and minority 0.99 × 3, 0.17, 0.12.", "The electrons with a U may settle in several states, and this is the lowest that a search found in this cell.", "It has no gap, as the valence and conduction bands overlap, by at least 0.08 eV.", "With spin–orbit coupling it has no gap, as the valence and conduction bands overlap by at least 0.06 eV. Without it there is none, as they overlap by at least 0.08 eV. The two overlaps come from different k-points, so a change in them needn't all be the coupling's.", "The crystal comes out as a metal with its U, which suits insulators: a U favours moments, and an order of charges or orbitals that would open a gap can be missed."]}, "run_times": {"relaxation_and_ground_state": ["The learned potential PET-OMat, first guess at the structure, which DFT may not use (10 atoms): 9 s on 4 vCPUs (AMD EPYC).", "r²SCAN+U single point, 11 runs: from 11 s (10 atoms, 72 k-points, spin-polarised) to 40 s (10 atoms, 180 k-points, spin-polarised, light settings) on 4 vCPUs, summing to 5.0 min.", "r²SCAN+U single point, 10 runs (spin-polarised): from 8 s (20 atoms, 90 k-points, light settings) to 33 s (20 atoms, 405 k-points) on 16 vCPUs, summing to 2.3 min.", "r²SCAN+U search for the lowest filling of the orbitals, 2 runs (spin-polarised, light settings): 22 s (20 atoms, 15 k-points) and 24 s (10 atoms, 24 k-points) on 4 vCPUs.", "r²SCAN+U relaxation (10 atoms, 336 k-points, spin-polarised, 6 steps): 20 s on 16 vCPUs (AMD EPYC).", "r²SCAN+U single point with band energies, 2 runs (20 atoms, 405 k-points, spin-polarised): 28 s (bands at 10 k-points) and 45 s (bands at 242 k-points) on 16 vCPUs (AMD EPYC).", "r²SCAN+U single point with density of states (20 atoms, 81 k-points, 648-point k-mesh for the density of states, spin-polarised): 21 s on 16 vCPUs (Intel Xeon).", "r²SCAN+U+SOC single point with density of states (20 atoms, 81 k-points, 648-point k-mesh for the density of states): 66 s on 16 vCPUs (AMD EPYC).", "r²SCAN+U+SOC single point with band energies (20 atoms, 81 k-points, bands at 12 k-points): 33 s on 16 vCPUs (AMD EPYC).", "Together these used 1.9 vCPU-hours."]}}